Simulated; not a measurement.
{"formula": "C3H6Cl4CuN2O", "space_group": "P2_1/c", "property": "effective masses", "method": {"name": "r²SCAN+rVV10 without spin–orbit coupling or phonons, as the bare bands' conductivity masses, averaged over each edge's carriers at 300 K", "program": "The DFT code and BoltzTraP2 26.3.1"}, "notes": ["A carrier's mass is the harmonic mean over directions.", "The distance to the next band is the least at one k-point, among the states within 0.1 eV of the edge.", "The moments are held in their order, which a real crystal may have lost at 300 K. Another order, even of nearly the same energy, can halve or double a heavy mass.", "Values are capped at 50 mₑ. A heavier mass is only rough, and the interpolation's noise can make it far too light.", "Coordinates of k are in the reciprocal axes of the conventional cell.", "The remaining notes are on the crystal's structure and ground state.", "r²SCAN binds monovalent Cu in oxides too weakly against divalent Cu and the metal, by about 0.1 eV for each Cu atom in our test against measurement. So it makes Cu₂O unstable against CuO and Cu, though the real one is stable. r²SCAN binds monovalent Cu in halides too weakly against divalent Cu and the metal, by 0.3 to 0.5 eV for each Cu atom in our tests against measurement. So it makes the real CuCl, CuBr and CuI unstable, and halides with less Cu too stable.", "Without a U, the gap in r²SCAN+rVV10 of a compound with moments on an open d shell can be several times too narrow.", "r²SCAN+rVV10 can choose the wrong magnetic order, or give one to a crystal that really has none."], "caution": "Some of these results are doubtful; see the notes after them.", "structure": {"cell": {"a": 8.972, "b": 13.696, "c": 7.177, "beta": 98.07}, "sites": [["Cu", "4e", 0.0863, 0.239, 0.3242], ["C", "4e", 0.3024, 0.5557, 0.171], ["C", "4e", 0.4194, 0.6139, 0.1414], ["C", "4e", 0.4867, 0.5239, 0.7326], ["O", "4e", 0.0952, 0.1131, 0.8506], ["N", "4e", 0.3637, 0.0295, 0.7498], ["N", "4e", 0.4508, 0.0629, 0.2979], ["H", "4e", 0.0095, 0.081, 0.7773], ["H", "4e", 0.0902, 0.097, 0.9832], ["H", "4e", 0.1826, 0.5674, 0.1451], ["H", "4e", 0.3025, 0.0881, 0.7834], ["H", "4e", 0.3422, 0.0858, 0.3014], ["H", "4e", 0.4231, 0.6859, 0.0829], ["Cl", "4e", 0.0979, 0.0727, 0.2829], ["Cl", "4e", 0.1038, 0.741, 0.916], ["Cl", "4e", 0.2969, 0.2404, 0.5417], ["Cl", "4e", 0.364, 0.6098, 0.643]], "relaxed_in": "r²SCAN+rVV10", "starting_structure": "a measured one from the Crystallography Open Database"}, "values": {"electron_mass_mₑ": "over 50", "electron_masses_by_direction_mₑ": {"at 4° from c": 31, "at 4° from the normal to the bc plane": "over 50", "along b": "over 50"}, "electron_density_of_states_mass_mₑ": 21, "effective_density_of_conduction_states_at_300_K_per_cm3": 2.4e+21, "conduction_bottom_at": "zone-boundary point k = (0, 0.5, 0.5)", "distance_to_the_next_conduction_band_of_its_spin_eV": 0.0, "hole_mass_mₑ": 3.3, "hole_masses_by_direction_mₑ": {"along c": 1.1, "normal to the bc plane": "over 50", "along b": "over 50"}, "hole_density_of_states_mass_mₑ": 5.9, "effective_density_of_valence_states_at_300_K_per_cm3": 3.6e+20, "valence_top_at": "zone-boundary point k = (0.5, 0, 0)", "distance_to_the_next_valence_band_of_its_spin_eV": 0.08}, "ground_state": {"method": "r²SCAN+rVV10", "program": "dft", "energy_above_hull_meV_per_atom": 147, "magnetic_order": "antiferromagnetic"}, "notes_on_the_results": {"notes": ["Electrons, whose edge lies at the zone-boundary point k = (0, 0.5, 0.5): 31.3 mₑ at 4° from c, 300 at 4° from the normal to the bc plane and 2100 along b, with a harmonic mean of 84. Their density-of-states mass, with all bands and valleys, is 20.8 mₑ. Two bands of one spin meet at the edge, to within 5 meV.", "Holes, whose edge lies at the zone-boundary point k = (0.5, 0, 0): 1.11 mₑ along c, 1600 normal to the bc plane and 6200 along b, with a harmonic mean of 3.33. Their density-of-states mass, with all bands and valleys, is 5.91 mₑ. At the edge's own wavevector, the next band of its spin lies 0.15 eV lower. Among the states within 0.1 eV of the edge, that vertical distance falls to about 0.08 eV.", "The gap of these bands, 1.13 eV, is well under HSE06's, 3.11, but HSE06 can overstate the gaps of such compounds, so either may be the nearer."], "on_the_method": {"known_error": "We have no test on magnets or on bands as narrow as its electrons' and holes', whose masses depend strongly on the functional, and whose real carriers often hop as small polarons."}}, "run_times": {"this_property": ["r²SCAN+rVV10 single point with band energies, 8 runs (68 atoms, 48 k-points, spin-polarised): from 60 s (bands at 1 k-point) to 6.2 min (bands at 221 k-points) on 16 vCPUs (AMD EPYC), summing to 35 min.", "BoltzTraP2, band interpolation and Boltzmann transport (68 atoms, 12 bands, 365 irreducible k-points): 5 s on 4 vCPUs (Intel Xeon).", "Together these used 9.4 vCPU-hours."]}}